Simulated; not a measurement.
{"formula": "Mg2ZnIrO6", "space_group": "R3", "property": "spontaneous polarisation and its reversal", "method": {"name": "r²SCAN, by the Berry phase along a path from a relaxed non-polar structure, at 0 K", "program": "The DFT code, with our own scripts for that structure, the path, the branch and the barrier", "known_error": "In our tests on 22 ferroelectric phases, the polarisation at 0 K was typically 28% from the one measured at finite temperature and usually too high, by half or more in all five with barriers under 5 meV per atom. At worst it was 6.6 times the measured one in SrBi₂Ta₂O₉ and 3.5 times in Sn₂P₂S₆, or 1.9 and 2.3 times other published values, which we took up only after seeing those misses. No measurement tests the barrier or the field."}, "notes": ["The polarisation is the change from the reference, a non-polar structure halfway to the reversed crystal, on the one branch that the Berry phase follows over 10 points of a path from there to the crystal, which are interpolated and not relaxed. It is the charge that this route carries, and one that moves other atoms, or turns whole molecules, can give another size or the opposite sign.", "The reference was relaxed with its symmetry held, and is given with its own axes, origin and order of sites.", "The shifts of the crystal's sites run from the reference to the crystal, and are measured from the mean of the O atoms.", "The ideal field comes from the path's steepest slope of the energy against the polarisation, with the whole crystal turning over at once. Real crystals switch at far lower fields, by moving the walls between domains, if they don't break down first.", "The search went on to far references, which take a large shear, or a shift of over 1.2 Å for some atom or 0.56 Å as a root mean square.", "Of five far references that were found, DFT was given only the two that a learned potential, PET-OMat, chose after relaxing each itself. No value here is the potential's.", "References were sought only in the cell of the crystal's magnetic order. An antipolar order that needs a larger cell wasn't tried, and could lie far lower, even below the crystal.", "The values leave out spin–orbit coupling.", "The remaining notes are on the crystal's structure and ground state.", "With spin–orbit coupling a gap in r²SCAN is usually too narrow, so it needn't be nearer the real one than the gap without.", "The magnetic orders were compared without spin–orbit coupling, which is strong on Ir, and can change which is lowest.", "r²SCAN can choose the wrong magnetic order, or give one to a crystal that really has none."], "caution": "Some of these results are doubtful; see the notes after them.", "values": {"spontaneous_polarisation_μC_per_cm2": 82.8, "switching_barrier_upper_bound_meV_per_atom": 92.2, "polar_well_depth_upper_bound_meV_per_atom": 56.8, "ideal_switching_field_upper_bound_MV_per_cm": 84.4, "its_components_along_the_axes_μC_per_cm2": {"c": 82.8}, "quanta_between_branches_μC_per_cm2": {"c": 211}, "shifts_along_the_polarisation_Å": {"Mg1": 1.48, "Mg2": 0.23, "Zn": 0.42, "Ir": 0.15, "O1": 0.08, "O2": -0.08}, "reference_band_gap_eV": 0.41, "reference_energy_above_the_crystal_meV_per_atom": 56.8, "reference_structure": {"space_group": "R-3", "cell": {"a": 5.222, "c": 13.537}, "sites": [["Mg", "6c", 0, 0, 0.2919], ["Zn", "3a", 0, 0, 0], ["Ir", "3b", 0, 0, 0.5], ["O", "18f", 0.0179, 0.302, 0.5866]]}}, "structure": {"cell": {"a": 5.132, "c": 13.807}, "sites": [["Mg", "3a", 0, 0, 0], ["Mg", "3a", 0, 0, 0.4936], ["Zn", "3a", 0, 0, 0.2154], ["Ir", "3a", 0, 0, 0.6955], ["O", "9b", 0, 0.7052, 0.6043], ["O", "9b", 0.0289, 0.3341, 0.7652]], "relaxed_in": "r²SCAN", "starting_structure": "a calculated one from the Alexandria database"}, "ground_state": {"method": "r²SCAN", "program": "dft", "energy_above_hull_meV_per_atom": 38, "magnetic_order": "antiferromagnetic", "kind_of_order_is_decided_in_this_method": false}, "notes_on_the_results": {"notes": ["The path has a hump, 50% of the way from the crystal to the reference. It may be far smaller or absent on a better path, and another route could be easier. Without the hump, the barrier would be the reference's own height.", "The path has a gap at every point that was calculated.", "A far one, in space group P-1, lies 468 meV per atom above the crystal. It gives no polarisation, since it came out with no gap, or one under 0.15 eV, which in a magnet may be a failing of the calculation.", "The remaining notes are on the crystal's structure and ground state.", "The magnetic order is undecided, since the states that were compared may fill their orbitals differently.", "Without a U, the gap in r²SCAN of a compound with moments on an open d shell can be several times too narrow."]}, "run_times": {"this_property": ["r²SCAN relaxation, 9 runs (20 atoms, spin-polarised): from 17 s (90 k-points, 8 steps) to 2.0 min (400 k-points, 8 steps) on 16 vCPUs (Intel Xeon), summing to 13 min.", "r²SCAN single point, 3 runs (20 atoms, spin-polarised): from 16 s (192 k-points) to 60 s (400 k-points) on 16 vCPUs, summing to 1.9 min.", "r²SCAN single point with band energies, 2 runs (20 atoms, 192 k-points, spin-polarised): 28 s (bands at 29 k-points) and 65 s (bands at 296 k-points) on 16 vCPUs (Intel Xeon).", "r²SCAN single point with Berry-phase polarisation, 12 runs (20 atoms, 120 k-points, spin-polarised): 15 to 35 s each on 16 vCPUs (Intel Xeon), summing to 5.4 min.", "The learned potential PET-OMat, screening of polarisation-switching paths (20 atoms, 5 paths): 39 s on 4 vCPUs (AMD EPYC).", "Together these used 5.8 vCPU-hours."]}}